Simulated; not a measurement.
{"formula": "Sr2Rh4CuSn3", "space_group": "P-4m2", "property": "optical response and colour of a metal", "method": {"name": "r²SCAN", "program": "dft", "known_error": "In our tests on 21 metals, its reflectance near 633 nm missed the measured one by 4 percentage points in the median, but by 19 to 28 in copper, TiN and AuAl₂, and in an earlier test by 38 in VN."}, "notes": ["The spectrum is that of independent particles, without local fields or spin–orbit coupling. The free electrons' damping isn't calculated, but taken as 0.1 eV. The transitions between bands are smeared by 0.1 eV, and their lifetimes, which would smooth peaks and dips, are left out.", "A reflectance is a flat surface's at normal incidence, and the colour is that of its mirror reflection in daylight. They and ε are means over polarisations. The film is free-standing and has that mean ε, and the sunlight is AM1.5G. The sphere is far smaller than the wavelength, and a value for a range is a mean over photon energy.", "The lowest plasmon is taken as the first energy at which ε₁ rises through zero with an ε₂ under 2, or under 5 if that zero is sharp. The strongest peak of energy loss can lie far higher. Over 8 eV ε₁ often grazes zero, so the plasmon can be many eV wide, and another zero could have counted. Its energy hasn't been tested against measurement."], "structure": {"cell": {"a": 4.437, "c": 10.742}, "sites": [["Sr", "2g", 0, 0.5, 0.2556], ["Rh", "1a", 0, 0, 0], ["Rh", "1b", 0.5, 0.5, 0], ["Rh", "2g", 0, 0.5, 0.6263], ["Cu", "1c", 0.5, 0.5, 0.5], ["Sn", "1d", 0, 0, 0.5], ["Sn", "2g", 0, 0.5, 0.8709]], "relaxed_in": "r²SCAN", "starting_structure": "a calculated one from the Alexandria database"}, "values": {"unscreened_plasma_energy_of_free_electrons_eV": 3.28, "least_unscreened_plasma_energy_over_polarisations_eV": 2.55, "polarisation_of_plasmon_and_onset": "across c", "lowest_plasmon_eV": 12.51, "interband_onset_eV": null, "reflectance_percent": {"450 nm": 51, "550 nm": 53, "633 nm": 55, "650 nm": 55}, "permittivity_at_633_nm": {"ε1": -3.2, "ε2": 17}, "interband_ε2": {"0.5 eV": 70, "0.75 eV": 49, "1 eV": 34, "1.25 eV": 27, "1.5 eV": 20, "2 eV": 16, "3 eV": 10, "5 eV": 4.1}, "plasmonic_quality_−ε1/ε2_at_633_nm": 0.19, "colour_CIELAB": {"L*": 78, "a*": 1, "b*": 3, "C*": 3}, "sunlight_absorbed_by_an_opaque_piece_percent": 41, "daylight_through_a_10_nm_film_percent": 30, "width_of_hyperbolic_range_eV": 0.0, "absorption_of_a_small_sphere_in_water_um2_per_um3": {"400 to 700 nm": 21, "700 to 1350 nm": 6.2}, "mean_interband_ε2_from_800_to_2500_nm": 38}, "ground_state": {"method": "r²SCAN", "program": "dft", "energy_above_hull_meV_per_atom": 23, "magnetic_order": "none"}, "notes_on_the_results": {"notes": ["The free electrons' plasma energy is 3.28 eV (3.6 across c and 2.6 along c). The plasmon is given for light polarised across c, where the crystal conducts best. That polarisation's ε₁ first rises through zero at 4.85 eV, but with an ε₂ of 3.6 that is too damped to count as a plasmon. With such a loss a zero counts only if its width is under a fifth of its energy, and this one's width is 3.87 eV. The lowest zero that is sharp, or has little loss, is the plasmon at 12.51 eV.", "For light polarised across c, the ε₂ of the transitions between bands is already over 1 at 0.3 eV, the lowest energy that is looked at, so no onset is given. A clear window, in which it stays under 1 just above the plasmon, is looked for only where the plasmon lies under 5 eV.", "At 633 nm, depending on the polarisation, it reflects 54% across c and 58% along c, a contrast of 5 points by the unrounded values.", "The absorption of a small sphere of it in water has no strong, clear peak between 0.5 and 5 eV, but rises to 76 μm² per μm³ by 5 eV. The sphere's plasmon needs ε₁ near −3.5 and a small ε₂.", "From 4.86 eV to 5.70 eV, ε₁ is negative for one polarisation and positive for another, and that is the widest of several such stretches. But to count as hyperbolic it has to be larger in size than ε₂ in both, and no such range is 0.05 eV wide. Within that stretch it comes nearest at 5.25 eV, where ε is 0.48 + 3.3i across c and −0.65 + 4.4i along c."]}, "run_times": {"this_property": ["r²SCAN single point with independent-particle optics (10 atoms, 294 k-points, 147-point k-mesh for the optics, 169 bands, k·p interpolation between the k-points): 1.9 min on 4 vCPUs (AMD EPYC)."]}}